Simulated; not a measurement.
{"series": "Capture at the levels of La_Al–La_Al in α-Al₂O₃", "what_changes": "the charge", "about": "These values are gathered from the members' own records, and the series may have further members that aren't given here. A pair of members is compared in the methods that have both. The methods disagree on it if two put it in opposite orders, each by more than any stated margin, and it's otherwise too close to tell if one is within that margin. Signs are counted likewise. A percentage is null where the mean size is within the margin. Agreement between methods doesn't show that they're right.", "quantities": [{"quantity": "the level above the valence band, in eV", "methods_and_checks": ["DFT, in supercells of 120 to 224 sites, with the screened hybrid HSE06, r²SCAN with 1/ε∞ of exact exchange (DD-r²SCAN), the middle-range hybrid HISS and plain r²SCAN. Each has its own band edges and its own curves, along the line between the two charges' minima. A small v is a vacancy. HSE06's levels passed their lab check, missing 55 measured ones, mostly in Si, Ge and GaN, by 0.13 eV on average (10% of the gap), while HISS's and r²SCAN's failed it. HSE06's differences within a host missed by 0.14 eV, nearly their own mean size, its only three in oxides were about 0.4 eV too shallow, and no gate oxide or silicon nitride was checked."], "members": [{"member": "(+2/+1)", "note": "Its own record has further notes. It's outside the gap in r²SCAN. The search for starts, in HSE06 or r²SCAN, met a state well under its own lowest La_Al–La_Al(+2), at this charge or another, in which the host had rearranged further or another defect had formed. That state wasn't taken as a start.", "HSE06": 0.5, "DD-r²SCAN": 1.52, "HISS": 0.97, "r²SCAN": -0.08}, {"member": "(+1/0)", "note": "Its own record has further notes.", "HSE06": 1.07, "HISS": 1.47, "r²SCAN": 0.56}, {"member": "(0/-1)", "HSE06": 8.03, "DD-r²SCAN": 9.16, "HISS": 8.78, "r²SCAN": 7.13}]}, {"quantity": "the mean of the two charges' relaxation energies, in eV", "methods_and_checks": ["DFT, in supercells of 120 to 224 sites, with the screened hybrid HSE06, r²SCAN with 1/ε∞ of exact exchange (DD-r²SCAN), the middle-range hybrid HISS and plain r²SCAN. Each has its own band edges and its own curves, along the line between the two charges' minima. A small v is a vacancy. These missed their lab check: 20 in HSE06, mostly in GaN, were too large by 0.17 eV on average (53% of their mean), as an offset and not a factor, though changes within a host were good to 28%."], "members": [{"member": "(+2/+1)", "note": "Its own record has further notes.", "HSE06": 1.23, "DD-r²SCAN": 1.69, "HISS": 1.65, "r²SCAN": 0.52}, {"member": "(+1/0)", "note": "Its own record has further notes.", "HSE06": 1.2, "DD-r²SCAN": 1.49, "HISS": 1.49, "r²SCAN": 0.72}, {"member": "(0/-1)", "note": "HSE06's, DD-r²SCAN's, HISS's and r²SCAN's rest on an extended curve.", "HSE06": 1.33, "DD-r²SCAN": 1.46, "HISS": 1.43, "r²SCAN": 1.18}], "agreement": {"margin": 0.03, "all methods": {"on_each_member's_sign": {"agree": 3, "disagree": 0}, "on_each_pair's_order": {"agree": 0, "disagree": 3}}, "DD-r²SCAN against HSE06": {"on_each_member's_sign": {"agree": 3, "disagree": 0}, "on_each_pair's_order": {"agree": 0}, "mean_difference": 0.293, "mean_absolute_difference_as_percent_of_the_mean_size": 23.4, "mean_absolute_difference_in_changes_between_members_as_percent_of_their_mean_size": 253.8}, "HISS against HSE06": {"on_each_member's_sign": {"agree": 3, "disagree": 0}, "on_each_pair's_order": {"agree": 0}, "mean_difference": 0.27, "mean_absolute_difference_as_percent_of_the_mean_size": 21.5, "mean_absolute_difference_in_changes_between_members_as_percent_of_their_mean_size": 246.2}, "r²SCAN against HSE06": {"on_each_member's_sign": {"agree": 3, "disagree": 0}, "on_each_pair's_order": {"disagree": 0}, "mean_difference": -0.447, "mean_absolute_difference_as_percent_of_the_mean_size": 35.6, "mean_absolute_difference_in_changes_between_members_as_percent_of_their_mean_size": 430.8}}}, {"quantity": "the classical barrier to capturing a hole, in eV, where the level is in the gap and the curves give one under 2.5", "methods_and_checks": ["DFT, in supercells of 120 to 224 sites, with the screened hybrid HSE06, r²SCAN with 1/ε∞ of exact exchange (DD-r²SCAN), the middle-range hybrid HISS and plain r²SCAN. Each has its own band edges and its own curves, along the line between the two charges' minima. A small v is a vacancy. These missed their lab check: half of 16 in HSE06 were 0.12 to 2.3 eV where the measured activation energy is under 0.09, so a high one doesn't show that the real capture is slow."], "members": [{"member": "(+2/+1)", "note": "Its own record has further notes. HSE06's, DD-r²SCAN's and HISS's rest on an extended curve.", "DD-r²SCAN": 0.0, "HISS": 0.07}, {"member": "(+1/0)", "note": "Its own record has further notes. HSE06's, DD-r²SCAN's and HISS's rest on an extended curve.", "HSE06": 0.01, "HISS": 0.02, "r²SCAN": 0.0}, {"member": "(0/-1)", "note": "HSE06's is over 2.5."}]}]}